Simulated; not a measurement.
{"formula": "Co2SiO4", "space_group": "Pnma", "property": "magnetic order and moments", "units": {"net spin moment": "μB per formula unit", "spin moment of Co": "μB"}, "notes": ["An atom's calculated moment is the spin within a sphere whose radius is about 0.4 of its shortest bond. That isn't what is measured: in an ionic crystal it leaves out part of the ion's spin, a tenth in one test. So no difference from a measured moment is worked out.", "The measured volume is a single paper's, mostly at room temperature, and other papers' can differ from it by 1 or 2%.", "A ground state's magnetic order is among collinear orders.", "A ground state's net spin moment is of the spins alone.", "A ground state's spin moment of Co is of the spin within an atomic sphere.", "A hybrid's magnetic order is among a few collinear orders from r²SCAN's search.", "The starting structure is a measured one from the Crystallography Open Database, with 28 atoms in the primitive cell.", "The ground states with a U are in r²SCAN+U (U = 2.3 eV on Co) and PBE+U (U = 3.32 eV on Co).", "Each ground state has the lowest of a few collinear magnetic orders, which needn't be the real crystal's.", "A method without structure_from relaxed the crystal itself. Its time sums all of its runs on this crystal, with any search of magnetic orders. A method with structure_from starts from that ground state, whose runs its time leaves out, and so does one with relaxed_again_from, which then relaxes the crystal by its own method. Runs on elements and free atoms, which many crystals share, are mostly left out too. Machines differ, so like runs' times can differ severalfold. K-points are counted before symmetry."], "notes_on_several_methods": [{"methods": ["LDA", "AM05", "PBEsol", "optB86b-vdW", "rev-vdW-DF2", "vdW-DF-cx", "vdW-DF3-opt2"], "note": "The ground state's runs didn't search the filling of the open d or f shell, so a state of lower energy, perhaps with a gap, may have been missed."}], "caution": "Some of these results are doubtful; see the notes after them.", "calculated": {"the local density approximation": [{"method": "LDA", "program": "our DFT code", "qualified_as": {"net spin moment": "in its own antiferromagnetic order"}, "values": {"magnetic order": "antiferromagnetic", "net spin moment": 0.0, "spin moment of Co": 2.27}, "volume_above_measured_percent": -9.6, "vCPU_hours": 16, "longest_run": "Our DFT code, LDA relaxation (28 atoms, 144 k-points, spin-polarised, 10 steps): 9.9 min on 16 vCPUs (Intel Xeon)"}], "GGAs": [{"method": "AM05", "program": "VASP 6.6.1", "qualified_as": {"net spin moment": "in its own antiferromagnetic order"}, "caution": "Some of these results are doubtful; see the notes after them.", "values": {"magnetic order": "antiferromagnetic", "net spin moment": 0.0, "spin moment of Co": 2.39}, "volume_above_measured_percent": -5.2, "notes_on_the_results": {"notes": ["The order that is lowest in the list has no final run to set against this one, so the pattern of the opposed spins is in doubt."]}}, {"method": "BLYP", "program": "our DFT code", "qualified_as": {"net spin moment": "in its own antiferromagnetic order"}, "values": {"magnetic order": "antiferromagnetic", "net spin moment": 0.0, "spin moment of Co": 2.46}, "volume_above_measured_percent": 4.9, "vCPU_hours": 26, "longest_run": "Our DFT code, BLYP single point (28 atoms, 72 k-points, spin-polarised, light settings): 7.3 min on 16 vCPUs (Intel Xeon)"}, {"method": "PBE", "program": "our DFT code", "qualified_as": {"net spin moment": "in its own antiferromagnetic order"}, "values": {"magnetic order": "antiferromagnetic", "net spin moment": 0.0, "spin moment of Co": 2.45}, "volume_above_measured_percent": 0.3, "vCPU_hours": 25, "longest_run": "Our DFT code, PBE relaxation (28 atoms, 72 k-points, spin-polarised, 10 steps): 15 min on 16 vCPUs (AMD EPYC)"}, {"method": "PBEsol", "program": "our DFT code", "qualified_as": {"net spin moment": "in its own antiferromagnetic order"}, "values": {"magnetic order": "antiferromagnetic", "net spin moment": 0.0, "spin moment of Co": 2.39}, "volume_above_measured_percent": -5.5, "vCPU_hours": 21, "longest_run": "Our DFT code, PBEsol relaxation (28 atoms, 144 k-points, spin-polarised, 11 steps): 7.8 min on 16 vCPUs (AMD EPYC)"}, {"method": "revPBE", "program": "our DFT code", "qualified_as": {"net spin moment": "in its own antiferromagnetic order"}, "values": {"magnetic order": "antiferromagnetic", "net spin moment": 0.0, "spin moment of Co": 2.48}, "volume_above_measured_percent": 4.0, "vCPU_hours": 14, "longest_run": "Our DFT code, revPBE relaxation (56 atoms, 32 k-points, spin-polarised, 8 steps): 6.7 min on 16 vCPUs (AMD EPYC)"}, {"method": "RPBE", "program": "our DFT code", "qualified_as": {"net spin moment": "in its own antiferromagnetic order"}, "caution": "Some of these results are doubtful; see the notes after them.", "values": {"magnetic order": "antiferromagnetic", "net spin moment": 0.0, "spin moment of Co": 2.5}, "volume_above_measured_percent": 5.0, "vCPU_hours": 99, "longest_run": "Our DFT code, RPBE relaxation (56 atoms, 72 k-points, spin-polarised, 7 steps): 69 min on 32 vCPUs (Intel Xeon)", "notes_on_the_results": {"notes": ["The order that is lowest in the list has no final run to set against this one, so the pattern of the opposed spins is in doubt."]}}], "GGAs with dispersion forces": [{"method": "BEEF-vdW", "program": "VASP 6.6.1", "values": {"magnetic order": "ferrimagnetic", "net spin moment": 1.5, "spin moment of Co": 2.53}, "volume_above_measured_percent": 3.4}, {"method": "optB86b-vdW", "program": "VASP 6.6.1", "qualified_as": {"net spin moment": "in its own antiferromagnetic order"}, "values": {"magnetic order": "antiferromagnetic", "net spin moment": 0.0, "spin moment of Co": 2.44}, "volume_above_measured_percent": -2.8}, {"method": "optB88-vdW", "program": "VASP 6.6.1", "qualified_as": {"net spin moment": "in its own antiferromagnetic order"}, "values": {"magnetic order": "antiferromagnetic", "net spin moment": 0.0, "spin moment of Co": 2.44}, "volume_above_measured_percent": -1.1}, {"method": "PBE+D3", "program": "our DFT code", "qualified_as": {"net spin moment": "in its own antiferromagnetic order"}, "caution": "Some of these results are doubtful; see the notes after them.", "values": {"magnetic order": "antiferromagnetic", "net spin moment": 0.0, "spin moment of Co": 2.44}, "volume_above_measured_percent": -1.5, "vCPU_hours": 16, "longest_run": "Our DFT code, PBE+D3 relaxation (28 atoms, 144 k-points, spin-polarised, 12 steps): 16 min on 16 vCPUs (Intel Xeon)"}, {"method": "rev-vdW-DF2", "program": "VASP 6.6.1", "qualified_as": {"net spin moment": "in its own antiferromagnetic order"}, "values": {"magnetic order": "antiferromagnetic", "net spin moment": 0.0, "spin moment of Co": 2.43}, "volume_above_measured_percent": -2.6}, {"method": "revPBE+D3", "program": "our DFT code", "qualified_as": {"magnetic order": "undecided", "net spin moment": "in its own antiferromagnetic order"}, "caution": "Some of these results are doubtful; see the notes after them.", "values": {"magnetic order": "antiferromagnetic", "net spin moment": 0.0, "spin moment of Co": 2.47}, "volume_above_measured_percent": -0.9, "vCPU_hours": 25, "longest_run": "Our DFT code, revPBE+D3 relaxation (28 atoms, 64 k-points, spin-polarised, 11 steps): 9.2 min on 16 vCPUs (Intel Xeon)", "notes_on_the_results": {"notes": ["The order that is lowest in the list has no final run to set against this one, so the pattern of the opposed spins is in doubt."]}}, {"method": "rVV10", "program": "VASP 6.6.1", "qualified_as": {"net spin moment": "in its own antiferromagnetic order"}, "values": {"magnetic order": "antiferromagnetic", "net spin moment": 0.0, "spin moment of Co": 2.44}, "volume_above_measured_percent": 1.8}, {"method": "vdW-DF-cx", "program": "VASP 6.6.1", "qualified_as": {"net spin moment": "in its own antiferromagnetic order"}, "values": {"magnetic order": "antiferromagnetic", "net spin moment": 0.0, "spin moment of Co": 2.42}, "volume_above_measured_percent": -4.3}, {"method": "vdW-DF2", "program": "VASP 6.6.1", "qualified_as": {"net spin moment": "in its own antiferromagnetic order"}, "values": {"magnetic order": "antiferromagnetic", "net spin moment": 0.0, "spin moment of Co": 2.47}, "volume_above_measured_percent": 7.2}, {"method": "vdW-DF3-opt2", "program": "VASP 6.6.1", "qualified_as": {"net spin moment": "in its own antiferromagnetic order"}, "values": {"magnetic order": "antiferromagnetic", "net spin moment": 0.0, "spin moment of Co": 2.42}, "volume_above_measured_percent": -3.3}], "meta-GGAs": [{"method": "LAK", "program": "VASP 6.6.1", "qualified_as": {"net spin moment": "in its own antiferromagnetic order"}, "values": {"magnetic order": "antiferromagnetic", "net spin moment": 0.0, "spin moment of Co": 2.62}, "volume_above_measured_percent": 1.8}, {"method": "MS2", "program": "VASP 6.6.1", "values": {"magnetic order": "ferrimagnetic", "net spin moment": 0.0, "spin moment of Co": 2.55}, "volume_above_measured_percent": -0.8}, {"method": "r²SCAN", "program": "our DFT code", "values": {"magnetic order": "ferrimagnetic", "net spin moment": 1.5, "spin moment of Co": 2.58}, "volume_above_measured_percent": -1.0, "vCPU_hours": 57, "longest_run": "Our DFT code, r²SCAN relaxation (28 atoms, 128 k-points, spin-polarised, 7 steps): 17 min on 16 vCPUs (AMD EPYC)"}, {"method": "r²SCAN", "program": "VASP 6.6.1", "values": {"magnetic order": "ferrimagnetic", "net spin moment": 1.5, "spin moment of Co": 2.58}, "volume_above_measured_percent": -1.1}, {"method": "r²SCAN+D3", "program": "our DFT code", "qualified_as": {"magnetic order": "undecided"}, "caution": "Some of these results are doubtful; see the notes after them.", "values": {"magnetic order": "ferrimagnetic", "net spin moment": 3.0, "spin moment of Co": 2.57}, "volume_above_measured_percent": -1.5, "vCPU_hours": 49, "longest_run": "Our DFT code, r²SCAN+D3 relaxation (28 atoms, 64 k-points, spin-polarised, 14 steps): 18 min on 16 vCPUs (AMD EPYC)"}, {"method": "r²SCAN+D4", "program": "our DFT code", "values": {"magnetic order": "ferrimagnetic", "net spin moment": 1.5, "spin moment of Co": 2.56}, "volume_above_measured_percent": -1.9, "vCPU_hours": 81, "longest_run": "Our DFT code, r²SCAN+D4 relaxation (56 atoms, 80 k-points, spin-polarised, 8 steps): 38 min on 32 vCPUs (Intel Xeon)"}, {"method": "r²SCAN+rVV10", "program": "our DFT code", "qualified_as": {"net spin moment": "in its own antiferromagnetic order"}, "values": {"magnetic order": "antiferromagnetic", "net spin moment": 0.0, "spin moment of Co": 2.57}, "volume_above_measured_percent": -2.1, "vCPU_hours": 123, "longest_run": "Our DFT code, r²SCAN+rVV10 relaxation (56 atoms, 64 k-points, spin-polarised, 2 steps): 25 min on 32 vCPUs (Intel Xeon)"}], "functionals with a Hubbard U": [{"method": "PBE+U", "program": "our DFT code", "qualified_as": {"net spin moment": "in its own antiferromagnetic order"}, "values": {"magnetic order": "antiferromagnetic", "net spin moment": 0.0, "spin moment of Co": 2.58}, "volume_above_measured_percent": 4.0, "vCPU_hours": 5.3, "longest_run": "Our DFT code, PBE+U search for the lowest filling of the orbitals (28 atoms, 8 k-points, spin-polarised, light settings): 7.3 min on 4 vCPUs (Intel Xeon)"}, {"method": "r²SCAN+U", "program": "our DFT code", "qualified_as": {"net spin moment": "in its own antiferromagnetic order"}, "values": {"magnetic order": "antiferromagnetic", "net spin moment": 0.0, "spin moment of Co": 2.62}, "volume_above_measured_percent": 0.2, "vCPU_hours": 15, "longest_run": "Our DFT code, r²SCAN+U search for the lowest filling of the orbitals (28 atoms, 8 k-points, spin-polarised, light settings): 13 min on 4 vCPUs (Intel Xeon)"}], "hybrid functionals": [{"method": "B3LYP", "program": "our DFT code", "values": {"magnetic order": "ferrimagnetic", "net spin moment": 1.5, "spin moment of Co": 2.62}, "volume_above_measured_percent": 2.8, "vCPU_hours": 15, "longest_run": "Our DFT code, B3LYP single point (28 atoms, 16 k-points, spin-polarised): 7.2 min on 16 vCPUs (AMD EPYC)"}, {"method": "HSE06", "program": "our DFT code", "values": {"magnetic order": "ferrimagnetic", "net spin moment": 1.5, "spin moment of Co": 2.64}, "volume_above_measured_percent": 0.1, "vCPU_hours": 114, "longest_run": "Our DFT code, HSE06 relaxation (28 atoms, 16 k-points, spin-polarised, 9 steps): 81 min on 16 vCPUs (AMD EPYC)"}, {"method": "HSEsol", "program": "our DFT code", "values": {"magnetic order": "ferrimagnetic", "net spin moment": 1.5, "spin moment of Co": 2.61}, "volume_above_measured_percent": -3.1, "vCPU_hours": 46, "longest_run": "Our DFT code, HSEsol relaxation (28 atoms, 16 k-points, spin-polarised, 5 steps): 56 min on 16 vCPUs (Intel Xeon)"}, {"method": "PBE0", "program": "our DFT code", "values": {"magnetic order": "ferrimagnetic", "net spin moment": 1.5, "spin moment of Co": 2.63}, "volume_above_measured_percent": 0.0, "vCPU_hours": 17, "longest_run": "Our DFT code, PBE0 single point (28 atoms, 16 k-points, spin-polarised): 9.2 min on 16 vCPUs (AMD EPYC)"}, {"method": "r²SCAN0", "program": "our DFT code", "values": {"magnetic order": "ferrimagnetic", "net spin moment": 1.5, "spin moment of Co": 2.66}, "volume_above_measured_percent": -1.5, "vCPU_hours": 17, "longest_run": "Our DFT code, r²SCAN0 single point (28 atoms, 16 k-points, spin-polarised): 8.0 min on 16 vCPUs (AMD EPYC)"}, {"method": "r²SCANh", "program": "our DFT code", "values": {"magnetic order": "ferrimagnetic", "net spin moment": 1.5, "spin moment of Co": 2.62}, "volume_above_measured_percent": -1.2, "vCPU_hours": 17, "longest_run": "Our DFT code, r²SCANh single point (28 atoms, 16 k-points, spin-polarised): 17 min on 16 vCPUs (Intel Xeon)"}]}, "without_a_value": [{"methods": ["SCAN in VASP"], "why": "Our set-up doesn't run it."}, {"methods": ["OFR2 in VASP"], "why": "Our set-up doesn't run it."}], "notes_on_the_results": {"notes_on_several_methods": [{"methods": ["PBE+D3", "revPBE+D3", "r²SCAN+D3", "HSE06+D3"], "note": "D3's coefficients change steeply with this crystal's size, which may have given it a false cell, energy, modulus or magnetic order."}]}}